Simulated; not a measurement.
{"formula": "Ca3Ni2Si2", "space_group": "Pbcm", "property": "plasma frequency and Fermi velocity", "method": {"name": "r²SCAN", "program": "The DFT code and BoltzTraP2 26.3.1", "known_error": "In our tests on 28 metals, its plasma frequencies missed the measured ones by 13% in the median and were mostly too high, most of all in the magnets Fe and FeSn, at 1.7 and 2.6 times the measured."}, "notes": ["BoltzTraP2 interpolated the bands from 3196 irreducible k-points. The sums over the Fermi surface are at 300 K, without spin–orbit coupling. The plasma frequency is Drude's, unscreened. All electrons are taken to have one mean free path λ, which isn't calculated. Correlations that make electrons heavier are left out."], "values": {"plasma_frequency_eV": 2.26, "rms_fermi_velocity_1e5_m_per_s": 3.24, "resistivity_times_mean_free_path_1e-16_ohm_m2": 33.6, "lowest_plasma_frequency_eV": 0.95, "highest_plasma_frequency_eV": 3.28, "resistivity_times_mean_free_path_along_best_axis_1e-16_ohm_m2": 17.9, "resistivity_times_mean_free_path_along_worst_axis_1e-16_ohm_m2": 123}, "structure": {"cell": {"a": 5.59, "b": 7.841, "c": 12.647}, "sites": [["Ca", "4d", 0.1518, 0.2358, 0.25], ["Ca", "8e", 0.369, 0.6151, 0.6035], ["Ni", "8e", 0.1162, 0.522, 0.0837], ["Si", "4c", 0.0958, 0.25, 0], ["Si", "4d", 0.3153, 0.5836, 0.25]], "relaxed_in": "r²SCAN", "starting_structure": "a calculated one from the Alexandria database"}, "ground_state": {"method": "r²SCAN", "program": "dft", "energy_above_hull_meV_per_atom": 15, "magnetic_order": "none"}, "notes_on_the_results": {"notes": ["The plasma frequency is 3.28 eV along b, 1.92 along c and 0.95 along a, with a root mean square of 2.26. On their own k-mesh, these sums have 0.37 states per eV and atom at the Fermi level.", "The resistivity times λ is 17.9 × 10⁻¹⁶ Ω m² along b, 39.2 along c and 123 along a, with a harmonic mean of 33.6."]}, "run_times": {"this_property": ["r²SCAN single point with band energies, 16 runs (28 atoms, 96 k-points): from 44 s (bands at 36 k-points) to 3.4 min (bands at 639 k-points) on 16 vCPUs, summing to 32 min.", "BoltzTraP2, band interpolation and Boltzmann transport, 5 runs (28 atoms, 8 bands): from 2 s (36 irreducible k-points) to 8 s (1,188 irreducible k-points) on 4 vCPUs (AMD EPYC), summing to 19 s.", "BoltzTraP2, band interpolation and Boltzmann transport (28 atoms, 8 bands, 3,196 irreducible k-points): 49 s on 32 vCPUs (AMD EPYC).", "Together these used 9.1 vCPU-hours."]}}